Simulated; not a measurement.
{"formula": "K2GeP2", "space_group": "Ibam", "property": "relaxed structure and formation energy", "method": {"name": "r²SCAN+rVV10", "program": "dft"}, "notes": ["A learned potential took the relaxation's first steps, and DFT finished it. No distortion of lower symmetry was looked for, except any that an order of spins or orbitals brings, so the crystal may be unstable against one.", "The hull is built from a list of measured and predicted phases of these elements, in the same method. Most of those were relaxed by a learned potential and then loosely by DFT, which in a few left the potential's cell as it was.", "The formation energy is relative to bcc K, diamond Ge and black P (measured enthalpies usually start from red P or else from white P, which lies higher).", "Our list of phases has no other structure of this formula, so none was compared.", "The gap in r²SCAN+rVV10 is typically 20 to 30% too narrow, by our tests."], "values": {"formation_energy_eV_per_atom": -0.493, "energy_above_hull_meV_per_atom": 0, "cohesive_energy_eV_per_atom": 3.09, "band_gap_eV": 1.35, "gap_is_direct": false, "least_direct_gap_eV": 1.55, "density_g_per_cm3": 2.54, "volume_Å3_per_atom": 27.85, "magnetic_order": "none", "dimensions_of_bonding": 3, "is_polar": false, "nearest_neighbours_Å": {"Ge–P": 2.35, "K–P": 3.31}, "neighbours": {"K": "6 P at 3.31 to 3.52 Å and 2 Ge at 3.37 Å", "Ge": "4 P at 2.35 Å [GeP₄ tetrahedron, angles 96 to 120°]", "P": "2 Ge at 2.35 Å (84° apart) and 6 K at 3.31 to 3.52 Å"}, "shortest_distances_of_other_pairs_Å": {"Ge–Ge": 3.15, "K–K": 3.85}, "lowest_mixture_of_other_formulas": [{"formula": "K2Ge3P3", "space_group": "Pnnm", "share_of_atoms": 0.457, "formation_energy_eV_per_atom": -0.385, "structure_is_by_analogy": true}, {"formula": "KP", "space_group": "P2_12_12_1", "share_of_atoms": 0.286, "formation_energy_eV_per_atom": -0.561, "structure_is_from": "the Materials Project"}, {"formula": "K5GeP3", "space_group": "Pnma", "share_of_atoms": 0.257, "formation_energy_eV_per_atom": -0.503, "structure_is_by_analogy": true}], "energy_above_that_mixture_meV_per_atom": -27}, "structure": {"cell": {"a": 6.823, "b": 12.969, "c": 6.295}, "sites": [["K", "8j", 0.1623, 0.3549, 0], ["Ge", "4a", 0, 0, 0.25], ["P", "8j", 0.1713, 0.1, 0]], "relaxed_in": "r²SCAN+rVV10", "before_relaxation": {"source": "a calculated one, made by putting other elements into a structure from the Materials Project or the Crystallography Open Database and relaxing it with the learned potential PET-OMat", "space_group": "Ibam", "cell": {"a": 6.931, "b": 13.173, "c": 6.4}, "sites": [["K", "8j", 0.1636, 0.3546, 0], ["Ge", "4a", 0, 0, 0.25], ["P", "8j", 0.1693, 0.0995, 0]]}}, "notes_on_the_results": {"notes": ["Through its 4 P, Ge shares edges with 2 Ge. That count leaves out K.", "The relaxed crystal is itself among the listed phases, one built by analogy with a form of K₂SiP₂.", "No moments survive from a start with parallel spins.", "The band gap is indirect, from the zone-boundary point k = (0, 1, 0) to a point near k = (0, 1, 0.34). The least direct gap lies at the zone-boundary point k = (0, 1, 0). Here k is in the reciprocal axes of the conventional cell."], "on_the_method": {"known_error": "On compounds with a large volume per atom in our tests, it missed measured formation enthalpies by 0.06 eV per atom and volumes by 1.7% on average. Its competing phases and elements may have used any of our builds. Put on one zero, their energies agreed within 0.13 meV per atom in nine of ten, but about one magnetic run in fifty ended in another state."}}, "run_times": {"relaxation_and_ground_state": ["r²SCAN+rVV10 single point, 2 runs (10 atoms): 6 s (32 k-points, spin-polarised) and 20 s (128 k-points) on 4 vCPUs (AMD EPYC).", "r²SCAN+rVV10 relaxation (10 atoms, 32 k-points, 5 steps): 10 s on 4 vCPUs (Intel Xeon Platinum 8488C).", "r²SCAN+rVV10 single point with band energies, 2 runs (10 atoms, 32 k-points): 5 s (bands at 11 k-points) and 11 s (bands at 61 k-points) on 4 vCPUs (Intel Xeon 6975P-C).", "Together these used 3.5 vCPU-minutes."]}}